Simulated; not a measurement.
{"formula": "Cu2AuSn", "space_group": "Ama2", "property": "plasma frequency and Fermi velocity", "method": {"name": "r²SCAN", "program": "The DFT code and BoltzTraP2 26.3.1", "known_error": "In our tests on 28 metals, its plasma frequencies missed the measured ones by 13% in the median and were mostly too high, most of all in the magnets Fe and FeSn, at 1.7 and 2.6 times the measured."}, "notes": ["BoltzTraP2 interpolated the bands from 656 irreducible k-points. The sums over the Fermi surface are at 300 K, without spin–orbit coupling. The plasma frequency is Drude's, unscreened. All electrons are taken to have one mean free path λ, which isn't calculated. Correlations that make electrons heavier are left out."], "values": {"plasma_frequency_eV": 6.42, "rms_fermi_velocity_1e5_m_per_s": 9.96, "resistivity_times_mean_free_path_1e-16_ohm_m2": 12.1, "lowest_plasma_frequency_eV": 6.16, "highest_plasma_frequency_eV": 6.73, "resistivity_times_mean_free_path_along_best_axis_1e-16_ohm_m2": 10.9, "resistivity_times_mean_free_path_along_worst_axis_1e-16_ohm_m2": 13.4}, "structure": {"cell": {"a": 4.36, "b": 10.33, "c": 5.69}, "sites": [["Cu", "4b", 0.25, 0.0707, 0], ["Cu", "4b", 0.25, 0.3548, 0.2824], ["Au", "4b", 0.25, 0.0926, 0.5235], ["Sn", "4b", 0.25, 0.3327, 0.7503]], "relaxed_in": "r²SCAN", "starting_structure": "a calculated one from the Alexandria database"}, "ground_state": {"method": "r²SCAN", "program": "dft", "energy_above_hull_meV_per_atom": 100, "magnetic_order": "none"}, "notes_on_the_results": {"notes": ["The plasma frequency is 6.73 eV along a, 6.37 along c and 6.16 along b, with a root mean square of 6.42. On their own k-mesh, these sums have 0.26 states per eV and atom at the Fermi level.", "The resistivity times λ is 10.9 × 10⁻¹⁶ Ω m² along a, 12.5 along c and 13.4 along b, with a harmonic mean of 12.1."]}, "run_times": {"this_property": ["r²SCAN single point with band energies (8 atoms, 360 k-points, bands at 105 k-points): 47 s on 4 vCPUs (Intel Xeon).", "r²SCAN single point with band energies, 4 runs (8 atoms, 360 k-points): from 22 s (bands at 290 k-points) to 52 s (bands at 656 k-points) on 16 vCPUs (Intel Xeon), summing to 2.3 min.", "BoltzTraP2, band interpolation and Boltzmann transport, 3 runs (8 atoms): from 8 s (5 bands, 105 irreducible k-points) to 15 s (6 bands, 656 irreducible k-points) on 4 vCPUs (AMD EPYC), summing to 31 s.", "Together these used 43 vCPU-minutes."]}}